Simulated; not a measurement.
{"formula": "Ta6CrAl", "space_group": "Pm-3", "property": "optical response and colour of a metal", "method": {"name": "r²SCAN", "program": "dft", "known_error": "In our tests on 21 metals, its reflectance near 633 nm missed the measured one by 4 percentage points in the median, but by 19 to 28 in copper, TiN and AuAl₂, and in an earlier test by 38 in VN."}, "notes": ["The spectrum is that of independent particles, without local fields or spin–orbit coupling. The free electrons' damping isn't calculated, but taken as 0.1 eV. The transitions between bands are smeared by 0.1 eV, and their lifetimes, which would smooth peaks and dips, are left out.", "A reflectance is a flat surface's at normal incidence, and the colour is that of its mirror reflection in daylight. They and ε are means over polarisations. The film is free-standing and has that mean ε, and the sunlight is AM1.5G. The sphere is far smaller than the wavelength, and a value for a range is a mean over photon energy.", "These are the figures of the magnetic order that is given, and can change much with that order. The plasma energy and colour can be far off if the moments are false.", "The lowest plasmon is taken as the first energy at which ε₁ rises through zero with an ε₂ under 2, or under 5 if that zero is sharp. The strongest peak of energy loss can lie far higher. Over 8 eV ε₁ often grazes zero, so the plasmon can be many eV wide, and another zero could have counted. Its energy hasn't been tested against measurement.", "The remaining notes are on the crystal's structure and ground state.", "r²SCAN puts the magnetic metals Cr, Fe and Co too low in energy beside many of their compounds, so one that has been made can seem unstable, most of all where that element is among its competing phases.", "r²SCAN can give a metal moments that are too large, or that the real one lacks, and can choose the wrong order."], "structure": {"cell": {"a": 5.159}, "sites": [["Ta", "6f", 0.2471, 0, 0.5], ["Cr", "1a", 0, 0, 0], ["Al", "1b", 0.5, 0.5, 0.5]], "relaxed_in": "r²SCAN", "starting_structure": "a guess, made by putting other elements into a known structure and scaling its cell"}, "values": {"unscreened_plasma_energy_of_free_electrons_eV": 3.44, "lowest_plasmon_eV": 20.73, "interband_onset_eV": null, "reflectance_percent": {"450 nm": 59, "550 nm": 62, "633 nm": 68, "650 nm": 68}, "permittivity_at_633_nm": {"ε1": -11, "ε2": 34}, "interband_ε2": {"0.5 eV": 81, "0.75 eV": 60, "1 eV": 49, "1.25 eV": 49, "1.5 eV": 47, "2 eV": 31, "3 eV": 16, "5 eV": 11}, "plasmonic_quality_−ε1/ε2_at_633_nm": 0.33, "colour_CIELAB": {"L*": 83, "a*": 3, "b*": 4, "C*": 5}, "sunlight_absorbed_by_an_opaque_piece_percent": 35, "daylight_through_a_10_nm_film_percent": 17, "absorption_of_a_small_sphere_in_water_um2_per_um3": {"400 to 700 nm": 12, "700 to 1350 nm": 3.0}, "mean_interband_ε2_from_800_to_2500_nm": 54}, "ground_state": {"method": "r²SCAN", "program": "dft", "energy_above_hull_meV_per_atom": 56, "magnetic_order": "ferromagnetic"}, "notes_on_the_results": {"notes": ["The mean ε₁ first rises through zero at 0.69 eV, but with an ε₂ of 64 that is too damped to count as a plasmon. The lowest zero that is sharp, or has little loss, is the plasmon at 20.73 eV.", "The mean ε₂ of the transitions between bands is already over 1 at 0.3 eV, the lowest energy that is looked at, so no onset is given. A clear window, in which it stays under 1 just above the plasmon, is looked for only where the plasmon lies under 5 eV.", "The absorption of a small sphere of it in water has no strong, clear peak between 0.5 and 5 eV, but rises to 46 μm² per μm³ by 5 eV. The sphere's plasmon needs ε₁ near −3.5 and a small ε₂."]}, "run_times": {"this_property": ["r²SCAN single point with independent-particle optics (8 atoms, 686 k-points, 127 bands, k·p interpolation between the k-points, spin-polarised): 97 s on 4 vCPUs (AMD EPYC)."]}}